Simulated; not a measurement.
{"property": "binding energies and charge levels of a defect pair", "host": "zinc-blende BAs", "formula": "BAs", "space_group": "F-43m", "defect": "Si on a site of As next to Si on a site of B", "symbol": "Si_As–Si_B", "method": "The defects' values and the gaps are calculated by DFT, and not measured. The main ones are the hybrid HSE06's, with r²SCAN's beside them where those were obtained. The program is the DFT code, a plane-wave PAW code, at 420 eV, with one mean-value k-point in each supercell. In every functional the cell is held at r²SCAN's lattice, and the host's sites and the distances between them are r²SCAN's. At each charge r²SCAN relaxed many starts in the small cell (sites, bonds made or broken, spins and random moves), and the best of those in the main cell. HSE06 then relaxed the best few at the charges that might be stable, with further starts where a carrier might settle on one atom. In the main cell the lowest states' energies add r²SCAN's change from that k-point to a 2×2×2 mesh. Charged cells have Kumagai and Oba's correction (Phys. Rev. B 89, 195205), by our own code, with the static permittivity. Band edges are the perfect crystal's in the same functional, a hybrid's from a coarse mesh plus r²SCAN's change to a fine one, and they aren't shifted to the measured gap. As a check of the size, r²SCAN's lowest structures were relaxed again in the large cell. There is no spin–orbit coupling, dispersion term or vibrational energy. Each run's spin is collinear and fixed. Open shells with no net spin were tried only on dangling bonds in a covalent crystal, or where some moments had turned over by themselves. Holes on separate anions were mostly tried only with parallel spins, so their net spin is undecided.", "known_error": "Against 60 measured levels of pairs, most of them in Si and none a deep one in an oxide, this method's HSE06 missed by 0.09 eV on average and by at most 0.42, so close levels or spins may be in the wrong order, and 14 of the 60 came out metastable or at or beyond a band's edge. Against 18 measured binding energies HSE06 missed by 0.21 eV on average and by at most 0.74, nearly always binding too strongly. Other functionals' values weren't checked against measurements. Levels in wide-gap oxides and nitrides are probably less sure, since they move with the share of exact exchange. The large cell moved about 95% of r²SCAN's levels and bindings by 0.09 eV or less, though it tends to move a layered host's further. Searching 61 defects again, with three times the random moves, found a lower state in HSE06 for 5 of them, by 0.2 to 0.5 eV, and at 7 of 183 stable charges.", "definitions": "The two parts are nearest neighbours of their kinds of site, and an interstitial lies beside its partner or on an atom beside it. A binding energy is the separate parts' energy less the pair's, so it's positive where they attract. At a fixed charge the parts share it in the cheapest way that their counted states allow, which may leave a hole (h⁺) or an electron (e⁻) to the crystal. At a given Fermi level each has its own stable charge, and electrons come and go at that level. A neutral defect is the lowest of its neutral state and its charged ones with their carriers given to the crystal, at the band's edge or self-trapped. Each charge has the lowest sites, shape and spin that were found for it, so a level may join states on unlike sites. Levels are thermodynamic. Stable charges, structures and unlabelled values are HSE06's. A level at or just beyond an edge is of a localised state, and may lie inside the real gap, above all where HSE06's is too narrow. Another functional's values are for the same charges, from its own valence band, and may lie outside its own gap. They're left out where no such state was obtained in it, or its lowest isn't counted. A state isn't counted if a carrier has over 30% of its weight spread on the far half of the atoms, so shallow, hydrogen-like levels are missing, and such a donor or acceptor shows as charged across the gap. Nor is one in which the host breaks down at an extreme charge, by joining its anions with more holes than the parts bring or by further atoms leaving their sites, though most that have a milder charge's shape do count, as do most pairs with v_O at +2. Such states weren't searched in full. A state's energy is its cell's less the perfect cell's, with its electrons exchanged at the valence band's top and no reservoir for its atoms. Its nearest atoms are in Å from its middle. An atom's moment is the spin in its share of the cell, which can be a neighbour's dangling bond's. A small v is a vacancy.", "notes_with_values_in_HSE06_unless_they_name_another_method": [], "band_gap_eV": {"HSE06": 1.83, "r2SCAN": 1.38}, "binding_energies": {"at_fixed_charge": [{"reaction": "Si_As(-1) + Si_B(+1) → Si_As–Si_B(0)", "binding_eV": {"HSE06": 0.72, "r2SCAN": 0.69, "r2SCAN_in_the_large_cell": 0.69}}], "by_fermi_level_in_HSE06": [{"fermi_level": "the valence band's top", "reaction": "Si_As(-1) + Si_B(+1) → Si_As–Si_B(0)", "binding_eV": {"HSE06": 0.72}}, {"fermi_level": "mid-gap", "reaction": "Si_As(-1) + Si_B(+1) → Si_As–Si_B(0)", "binding_eV": {"HSE06": 0.72}}, {"fermi_level": "the conduction band's bottom", "reaction": "Si_As(-1) + Si_B(+1) → Si_As–Si_B(0)", "binding_eV": {"HSE06": 0.72}}], "between_neutral_defects_in_HSE06": {"binding_eV": {"HSE06": 2.55}, "with_their_carriers_in_the_crystal": ["Si_As(-1)", "Si_B(+1)"]}, "further_apart_in_r2SCAN": {"charge": 0, "about": "Some pairings beyond nearest neighbours, on the nearest pair's kinds of site, each relaxed once at its spin, with no search. A negative energy means that it's bound more strongly.", "pairings": [{"sites_apart_Å": 3.97, "energy_above_the_nearest_pair_eV": {"r2SCAN": 0.3}}]}}, "stable_charges_in_HSE06": [0], "charge_transition_levels": [], "parts_alone": {"Si_As": {"stable_charges_in_HSE06": [-1], "charge_transition_levels": []}, "Si_B": {"stable_charges_in_HSE06": [1], "charge_transition_levels": []}}, "states": [{"method": "HSE06, with r²SCAN's change to the finer mesh in its energy", "charge": 0, "stable_for_fermi_levels_eV": [0.0, 1.83], "net_spin_μB": 0, "structure": "One Si lies on a 4-fold site of As, with 3 B at 2.01 Å and 1 Si at 2.25 Å. One Si lies on a 4-fold site of B, with 1 Si at 2.25 Å and 3 As at 2.29 Å. Those two atoms are 2.25 Å apart.", "energy_eV": {"HSE06": 3741.873}, "of_which_Kumagai_Oba_correction_eV": 0, "nearest_atoms": ["Si -0.65 0.65 -0.65", "Si 0.65 -0.65 0.65", "B -1.72 1.72 0.68", "B -1.72 -0.68 -1.72", "B 0.68 1.72 -1.72", "As 2.00 -2.00 -0.60", "As 2.00 0.60 2.00", "As -0.60 -2.00 2.00"]}], "search": {"charges_tried": [-2, -1, 0, 1, 2], "r2SCAN_relaxations_in_the_small_cell": 180, "r2SCAN_relaxations_in_the_main_cell": 11, "HSE06_relaxations": 1}, "host_crystal": {"lattice": "relaxed in r²SCAN", "primitive_cell_Å": ["2.3919 -2.3919 0.0000", "-2.3919 0.0000 -2.3919", "2.3919 2.3919 0.0000"], "atoms_Å": ["B 0.0000 0.0000 0.0000", "As 1.1960 -1.1960 -1.1960"], "static_permittivity_in_r2SCAN_xx_yy_zz": [9.4, 9.4, 9.4], "supercells": {"small": {"atoms": 64, "nearest_image_Å": 9.6}, "main": {"atoms": 216, "nearest_image_Å": 14.4, "matrix": [[-3, 0, 3], [-3, 0, -3], [-3, -6, -3]], "k_point": [0.23, -0.23, -0.25]}, "large": {"atoms": 512, "nearest_image_Å": 19.1}}}, "run_times": ["search of many r²SCAN relaxations, four at a time, in the small cell, 9 runs (64 atoms): 285 to 758 s each on 16 vCPUs (AMD EPYC).", "r²SCAN relaxation, in the main cell, 13 runs: 4 to 9 s each on one H100.", "HSE06 band edges, in the primitive cell (2 atoms): 8 s on 32 vCPUs (AMD EPYC).", "r²SCAN band edges, in the primitive cell, 2 runs (2 atoms): 6 to 22 s each on 32 vCPUs (AMD EPYC).", "HSE06 relaxation, in the main cell, 2 runs: 8 to 10 s each on one H100.", "r²SCAN single point, in the main cell on 2×2×2 k-points, 5 runs: 6 to 7 s each on one H100.", "r²SCAN single point, in the main cell: 4 s on one H100.", "r²SCAN relaxation, in the large cell, 2 runs: 9 to 12 s each on one H100."]}